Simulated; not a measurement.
{"formula": "Zr5Ir2In4", "space_group": "Pbam", "property": "relaxed structure and formation energy", "method": {"name": "r²SCAN", "program": "dft", "known_error": "On alloys and other crystals with few anions or none in our tests, it missed measured formation enthalpies by 0.05 eV per atom and volumes by 1.5% on average. Its competing phases and elements may have used any of our builds. Put on one zero, their energies agreed within 0.13 meV per atom in nine of ten, but about one magnetic run in fifty ended in another state."}, "notes": ["A learned potential took the relaxation's first steps, and DFT finished it. No distortion of lower symmetry was looked for, except any that an order of spins or orbitals brings, so the crystal may be unstable against one.", "The values with spin–orbit coupling rest on a further run, with no atom moved. All the others leave it out.", "The hull is built from a list of measured and predicted phases of these elements, in the same method. Most of those were relaxed by a learned potential and then loosely by DFT, which in a few left the potential's cell as it was.", "In our tests the cohesive energies of 22 transition metals missed by 0.4 eV per atom on average, and a compound carries its elements' errors in proportion.", "The states at the Fermi level are averaged over about 0.1 eV.", "A label such as Zr1 counts that element's sites, in the structure's order.", "The formation energy is relative to ω-Zr (lower in r²SCAN than its usual form), fcc Ir and tetragonal In.", "Our list of phases has no other structure of this formula, so none was compared."], "values": {"formation_energy_eV_per_atom": -0.677, "energy_above_hull_meV_per_atom": 0, "cohesive_energy_eV_per_atom": 5.43, "band_gap_eV": 0.0, "states_at_fermi_level_per_eV_per_atom": 0.25, "unenhanced_sommerfeld_coefficient_mJ_per_K2_per_mol_of_atoms": 0.59, "density_g_per_cm3": 9.46, "volume_Å3_per_atom": 20.74, "magnetic_order": "none", "formation_energy_with_spin_orbit_eV_per_atom": -0.677, "band_gap_with_spin_orbit_eV": 0.0, "states_at_fermi_level_with_spin_orbit_per_eV_per_atom": 0.25, "dimensions_of_bonding": 3, "is_polar": false, "nearest_neighbours_Å": {"Zr–Ir": 2.68, "Ir–In": 2.89, "Zr–In": 3.09}, "neighbours": {"Zr1": "8 In (4 at 3.09 and 4 at 3.15 Å) and 4 Zr (2 at 3.11 and 2 at 3.41 Å) [cuboctahedron]", "Zr2": "2 Ir at 2.68 Å (79° apart), 6 In (2 at 3.10, 2 at 3.11 and 2 at 3.13 Å) and 5 Zr at 3.11 to 3.57 Å", "Zr3": "4 Ir (2 at 2.76 and 2 at 2.85 Å), 6 In (2 at 3.14, 2 at 3.23 and 2 at 3.25 Å) and 3 Zr (2 at 3.41 and 1 at 3.57 Å)", "Ir": "6 Zr (2 at 2.68, 2 at 2.76 and 2 at 2.85 Å) and 3 In (1 at 2.89, 1 at 2.92 and 1 at 3.07 Å)", "In1": "2 Ir at 2.89 and 3.07 Å, 3 In (1 at 3.11 and 2 at 3.41 Å) and 8 Zr at 3.11 to 3.25 Å", "In2": "1 Ir at 2.92 Å, 8 Zr at 3.09 to 3.23 Å and 3 In (1 at 3.11 and 2 at 3.41 Å)"}, "shortest_distances_of_other_pairs_Å": {"Ir–Ir": 3.41}, "lowest_mixture_of_other_formulas": [{"formula": "Zr3Ir2In3", "space_group": "P-62m", "share_of_atoms": 0.509, "formation_energy_eV_per_atom": -0.732, "structure_is_from": "OQMD"}, {"formula": "ZrIn", "space_group": "P4/mmm", "share_of_atoms": 0.345, "formation_energy_eV_per_atom": -0.434, "structure_is_from": "the Materials Project"}, {"formula": "Zr5Ir3", "space_group": "P6_122", "share_of_atoms": 0.145, "formation_energy_eV_per_atom": -0.825, "structure_is_from": "the Materials Project"}], "energy_above_that_mixture_meV_per_atom": -34}, "structure": {"cell": {"a": 7.637, "b": 17.509, "c": 3.412}, "sites": [["Zr", "2a", 0, 0, 0], ["Zr", "4g", 0.1373, 0.4192, 0], ["Zr", "4g", 0.2402, 0.7225, 0], ["Ir", "4h", 0.0509, 0.307, 0.5], ["In", "4h", 0.0602, 0.851, 0.5], ["In", "4h", 0.1995, 0.5669, 0.5]], "relaxed_in": "r²SCAN", "before_relaxation": {"source": "a guess, made by putting other elements into another crystal's structure, and relaxing or resizing it with learned potentials", "space_group": "Pbam", "cell": {"a": 7.665, "b": 17.528, "c": 3.403}, "sites": [["Zr", "2a", 0, 0, 0], ["Zr", "4g", 0.1324, 0.4198, 0], ["Zr", "4g", 0.2412, 0.722, 0], ["Ir", "4h", 0.0479, 0.3068, 0.5], ["In", "4h", 0.0631, 0.8515, 0.5], ["In", "4h", 0.2024, 0.5668, 0.5]]}}, "notes_on_the_results": {"notes": ["The relaxed crystal is itself among the listed phases, one built by analogy with a form of Zr₅Rh₂In₄.", "No lower state came from starting with parallel or opposed spins."]}, "run_times": {"relaxation_and_ground_state": ["The learned potential PET-MAD, first guess at the structure, which DFT may not use (22 atoms): 12 s on 4 vCPUs (AMD EPYC).", "r²SCAN single point, 4 runs (22 atoms): from 33 s (80 k-points, light settings) to 45 s (20 k-points, spin-polarised) on 4 vCPUs (Intel Xeon), summing to 2.6 min.", "r²SCAN single point, 8 runs: from 12 s (22 atoms, 80 k-points, spin-polarised, light settings) to 42 s (44 atoms, 40 k-points, spin-polarised, light settings) on 16 vCPUs, summing to 3.2 min.", "r²SCAN relaxation, 2 runs (22 atoms): 38 s (200 k-points, 5 steps) and 39 s (96 k-points, 6 steps) on 16 vCPUs.", "r²SCAN single point with band energies (22 atoms, 108 k-points, bands at 126 k-points): 32 s on 16 vCPUs (AMD EPYC).", "r²SCAN single point with density of states (22 atoms, 42 k-points, 336-point k-mesh for the density of states): 26 s on 16 vCPUs (Intel Xeon).", "r²SCAN+SOC single point with density of states (22 atoms, 42 k-points, 336-point k-mesh for the density of states): 59 s on 16 vCPUs (AMD EPYC).", "Together these used 1.9 vCPU-hours."]}}